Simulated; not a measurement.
{"formula": "CdSe", "space_group": "Fm-3m", "property": "phonon-limited electrical resistivity", "method": {"name": "An attempt at harmonic phonons and their coupling to the electrons by linear response in r²SCAN, without spin–orbit coupling", "program": "dft", "known_error": "In our tests, several metals that have been made had an imaginary phonon in PBEsol, and of the 48 that didn't, three had one in r²SCAN."}, "notes": ["The remaining notes are on the crystal's structure and ground state.", "A real form can lie above another if it is made at high pressure or temperature. DFT can also misrank two forms, as r²SCAN puts rutile above anatase, and hcp Co above bcc."], "caution": "The crystal's structure or ground state is in some doubt; see the notes after the results.", "structure": {"cell": {"a": 5.685}, "sites": [["Cd", "4a", 0, 0, 0], ["Se", "4b", 0.5, 0.5, 0.5]], "relaxed_in": "r²SCAN", "starting_structure": "a calculated one from the Materials Project"}, "values": {"resistivity_300K_microohm_cm": null}, "ground_state": {"method": "r²SCAN", "program": "dft", "energy_above_hull_meV_per_atom": 104, "magnetic_order": "none"}, "notes_on_the_results": {"notes": ["No value is given. In r²SCAN it has an imaginary harmonic phonon, of 4.4i meV at q = (0.5, 0.5, 0.5) in the reciprocal axes of the cell that is given. The crystal may distort, or be held by its atoms' own motion, or the functional may be wrong. A mode this small can also come from too few k-points. Over the two modes of that frequency, Se has 100% of the atoms' mean square displacement. Of the mean square motion between Se and its nearest neighbours (Cd), 33% is along the bonds and the rest across them. The run stops at the first phonon past about 2.5i meV, so any that it hadn't reached may be more strongly imaginary. There were 2 runs, in which the phonons' mesh, the k-points and the Fermi surface's mesh stood for supercells of the following widths. At 12, 36 and 96 Å, the run couldn't be completed. At 16, 32 and 113 Å, a calculated phonon was imaginary, at 4.4i meV.", "The remaining notes are on the crystal's structure and ground state.", "The crystal lies 104 meV per atom above another structure of this formula, a measured one (COD 9016056) in space group P6_3mc.", "The ground state's bands, in r²SCAN, touch or overlap only slightly, and that functional can close a real gap."]}, "run_times": {"this_property": ["r²SCAN single point (2 atoms, 6×6×6 k-mesh): 4 s on 4 vCPUs (AMD EPYC).", "r²SCAN relaxation, 2 runs (2 atoms, 2 steps): 7 s (17×17×17 k-mesh) and 8 s (2,000 k-points) on 4 vCPUs (AMD EPYC).", "r²SCAN DFPT electron–phonon coupling with its ground state, Boltzmann resistivity and Eliashberg equations, stopped by an error (2 atoms, 9×9×9 k-mesh, 3×3×3 q-mesh): 2.9 min on 16 vCPUs (AMD EPYC).", "r²SCAN DFPT electron–phonon coupling with its ground state, Boltzmann resistivity and Eliashberg equations, stopped early after an imaginary phonon (2 atoms, 8×8×8 k-mesh, 4×4×4 q-mesh): 74 s on 16 vCPUs (AMD EPYC).", "Together these used 68 vCPU-minutes."]}}